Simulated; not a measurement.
{"formula": "Zr2RuPdBi2", "space_group": "I-42d", "property": "phonon spectrum", "method": {"name": "harmonic phonons by finite displacements in r²SCAN", "program": "The DFT code for the forces and phonopy 4.13 for the interpolation, with our own scripts for the force constants and sums", "known_error": "In our tests of r²SCAN on insulators without moments, the highest optical frequency at Γ, without any longitudinal shift, was typically 1.3% from the measured one (91 crystals) and the entropy at 298 K 1.2% (62), with nine in ten within about 6 and 4%, but one soft polar mode was 30% too low."}, "notes": ["The force constants are from frozen waves at 4 distinct wavevectors, on a superlattice that is at least 12 Å across.", "The LO–TO splitting is from Born charges and ε∞ found by perturbation theory with r²SCAN.", "The optical frequencies at Γ are without the shift of the longitudinal modes.", "The sums over the modes are given whether or not the crystal survives to each temperature, and leave out anharmonicity and thermal expansion.", "An instability between the calculated wavevectors could be missed, as could a weak one to a uniform strain.", "The Debye temperature is that of a Debye spectrum with the same mean frequency, and can lie far from the usual one, which rests on the sound waves.", "The dispersion's lines are in the reciprocal axes of the conventional cell, and run from Γ up to the wave that doubles the primitive cell. A point with * is interpolated, which is least sure for the lowest branches, and can make a real mode imaginary. At ζ = 0 the longitudinal modes have their shift for that direction.", "Wavevectors q are in the reciprocal axes of the conventional cell.", "The vibrations are calculated without spin–orbit coupling, which can shift them with such heavy atoms."], "caution": "The crystal's structure or ground state is in some doubt; see the notes after the results.", "values": {"has_imaginary_modes": false, "highest_frequency_cm-1": 232, "optical_frequencies_at_gamma_cm-1": [79, 79, 79, 83, 86, 91, 94, 99, 99, 138, 140, 142, 142, 152, 152, 155, 159, 159, 163, 163, 181, 181, 184, 184, 187, 187, 190, 191, 196, 196, 197, 201, 201], "highest_longitudinal_frequency_at_gamma_cm-1": 231, "frequencies_at_zone_boundary_cm-1": {"q = (0, 0, 1)": [52, 52, 55, 55, 78, 78, 79, 79, 91, 91, 103, 103, 136, 136, 143, 143, 148, 148, 150, 150, 159, 159, 176, 176, 181, 181, 187, 187, 190, 190, 193, 193, 207, 207, 220, 220], "q = (1/2, 0, 1/2)": [59, 61, 63, 63, 80, 82, 88, 90, 97, 101, 102, 104, 134, 135, 140, 144, 145, 148, 152, 155, 160, 163, 166, 168, 176, 180, 180, 184, 187, 189, 191, 193, 201, 204, 207, 232], "q = (1/2, 1/2, 0)": [71, 71, 76, 76, 79, 79, 82, 82, 107, 107, 116, 116, 138, 138, 140, 140, 143, 143, 150, 150, 162, 162, 169, 169, 175, 175, 181, 181, 182, 182, 190, 190, 206, 206, 214, 214]}, "dispersion_cm-1": {"(ζ, 0, 0)": {"ζ = 0": [0, 0, 0, 79, 79, 79, 83, 86, 91, 94, 99, 99, 138, 140, 142, 142, 152, 154, 155, 159, 159, 163, 165, 181, 181, 184, 184, 187, 187, 190, 191, 196, 196, 197, 201, 231], "ζ = 1/2*": [52, 54, 73, 74, 78, 78, 81, 90, 96, 100, 108, 108, 133, 136, 139, 141, 146, 149, 151, 155, 157, 165, 167, 169, 176, 178, 180, 187, 187, 189, 190, 191, 196, 207, 212, 230], "ζ = 1": [52, 52, 55, 55, 78, 78, 79, 79, 91, 91, 103, 103, 136, 136, 143, 143, 148, 148, 150, 150, 159, 159, 176, 176, 181, 181, 187, 187, 190, 190, 193, 193, 207, 207, 220, 220]}, "(ζ, ζ, 0)": {"ζ = 0": [0, 0, 0, 79, 79, 79, 83, 86, 91, 94, 99, 99, 138, 140, 142, 142, 152, 154, 155, 159, 159, 163, 165, 181, 181, 184, 184, 187, 187, 190, 191, 196, 196, 197, 201, 231], "ζ = 1/4*": [41, 41, 74, 80, 82, 83, 86, 89, 89, 94, 103, 104, 137, 138, 140, 145, 148, 149, 152, 156, 159, 165, 167, 173, 174, 177, 180, 181, 184, 191, 194, 194, 201, 202, 208, 226], "ζ = 1/2": [71, 71, 76, 76, 79, 79, 82, 82, 107, 107, 116, 116, 138, 138, 140, 140, 143, 143, 150, 150, 162, 162, 169, 169, 175, 175, 181, 181, 182, 182, 190, 190, 206, 206, 214, 214]}, "(0, 0, ζ)": {"ζ = 0": [0, 0, 0, 79, 79, 80, 83, 86, 91, 94, 99, 99, 138, 140, 142, 142, 152, 152, 156, 159, 159, 163, 163, 181, 181, 184, 187, 187, 187, 191, 196, 196, 197, 201, 201, 222], "ζ = 1/2*": [29, 29, 57, 71, 71, 80, 81, 88, 88, 90, 91, 101, 140, 143, 143, 143, 150, 151, 151, 160, 160, 163, 170, 170, 181, 181, 187, 187, 187, 188, 193, 195, 205, 205, 212, 222], "ζ = 1": [52, 52, 55, 55, 78, 78, 79, 79, 91, 91, 103, 103, 136, 136, 143, 143, 148, 148, 150, 150, 159, 159, 176, 176, 181, 181, 187, 187, 190, 190, 193, 193, 207, 207, 220, 220]}}, "density_of_states": {"bin_width_cm-1": 20, "percent_of_modes": [0, 1, 3, 10, 13, 6, 5, 20, 14, 18, 8, 2]}, "mean_frequency_cm-1": 142, "mean_frequency_by_element_cm-1": {"Zr": 162, "Ru": 169, "Pd": 144, "Bi": 108}, "debye_temperature_of_the_mean_frequency_K": 273, "widest_gap_cm-1": 17, "branch_groups": [{"branches": 12, "range_cm-1": [0, 116], "kinetic_energy_percent": {"Bi": 71, "Zr": 12}}, {"branches": 24, "range_cm-1": [133, 232], "kinetic_energy_percent": {"Zr": 44, "Ru": 21, "Pd": 20, "Bi": 14}}], "zero_point_energy_meV_per_atom": 26.4, "vibrational_free_energy_meV_per_atom": {"50 K": 26, "100 K": 21, "200 K": 0, "298 K": -33, "600 K": -178, "1000 K": -429}, "vibrational_entropy_J_per_K_mol_atoms": {"50 K": 4.0, "100 K": 13.2, "200 K": 27.4, "298 K": 36.7, "600 K": 53.8, "1000 K": 66.4}, "isochoric_heat_capacity_J_per_K_mol_atoms": {"50 K": 8.5, "100 K": 17.6, "200 K": 22.7, "298 K": 23.9, "600 K": 24.7, "1000 K": 24.8}, "isochoric_specific_heat_at_298_K_J_per_g_K": 0.177, "mean_on_site_force_constant_N_per_m": {"Zr": 150, "Ru": 182, "Pd": 140, "Bi": 164}, "rms_displacement_along_one_axis_at_298_K_Å": {"Zr": 0.07, "Ru": 0.069, "Pd": 0.074, "Bi": 0.071}, "rms_displacement_along_one_axis_at_0_K_Å": {"Zr": 0.036, "Ru": 0.034, "Pd": 0.035, "Bi": 0.03}, "rms_displacement_by_axis_at_298_K_Å": {"Zr": {"c": 0.07, "perpendicular to c": 0.071}, "Ru": {"c": 0.069, "perpendicular to c": 0.069}, "Pd": {"c": 0.075, "perpendicular to c": 0.074}, "Bi": {"c": 0.07, "perpendicular to c": 0.071}}}, "structure": {"cell": {"a": 6.45, "c": 12.856}, "sites": [["Zr", "8d", 0.2405, 0.25, 0.125], ["Ru", "4a", 0, 0, 0], ["Pd", "4b", 0, 0, 0.5], ["Bi", "8d", 0.7521, 0.25, 0.125]], "relaxed_in": "r²SCAN", "starting_structure": "a calculated one from the Open Quantum Materials Database"}, "ground_state": {"method": "r²SCAN", "program": "dft", "energy_above_hull_meV_per_atom": 0, "magnetic_order": "none"}, "notes_on_the_results": {"notes": ["The zone's boundary is listed only where a wave doubles the cell. The softest mode there has 59% of its kinetic energy on Bi, 18% on Zr, 13% on Ru and 10% on Pd, and moves the atoms mostly perpendicular to c.", "The remaining notes are on the crystal's structure and ground state.", "Spin–orbit coupling narrows the gap in r²SCAN little, if at all. In our tests on such compounds of Pb, Bi or Po, that gap was typically 20 to 30% narrower than HSE06's, which may itself be too wide."]}, "run_times": {"this_property": ["r²SCAN single point (12 atoms, 256 k-points): 48 s on 4 vCPUs (AMD EPYC).", "r²SCAN single point, 47 runs: from 24 s (12 atoms, 256 k-points) to 1.9 min (24 atoms, 128 k-points) on 16 vCPUs (AMD EPYC), summing to 56 min.", "r²SCAN DFPT permittivity and Born charges with their ground state (12 atoms, 5×5×5 k-mesh, further k-points of its own for the field's response): 67 s on 16 vCPUs (AMD EPYC).", "phonopy, phonon spectrum and thermal properties from given force constants (12 atoms): 3 s on 4 vCPUs (AMD EPYC).", "phonopy, phonon density of states from given force constants (12 atoms): 2 s on 4 vCPUs (AMD EPYC).", "phonopy, phonon dispersion from given force constants (12 atoms): 2 s on 4 vCPUs (AMD EPYC).", "Together these used 15 vCPU-hours."]}}